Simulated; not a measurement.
{"formula": "SrPd2AsH", "space_group": "Cmcm", "property": "band gap", "method": {"name": "HSE06, without phonons or spin–orbit coupling", "program": "dft", "known_error": "In our tests HSE06 closed several narrow gaps, of up to 0.3 eV, and an optical one of 0.75 eV. A zero can also be false where the real crystal has a lower symmetry."}, "structure": {"cell": {"a": 4.108, "b": 11.109, "c": 7.303}, "sites": [["Sr", "4c", 0, 0.4488, 0.25], ["Pd", "8f", 0, 0.1631, 0.0538], ["As", "4c", 0, 0.7287, 0.25], ["H", "4a", 0, 0, 0]], "relaxed_in": "r²SCAN", "starting_structure": "a calculated one from the Alexandria database"}, "values": {"band_gap_eV": 0.0}, "ground_state": {"method": "r²SCAN", "program": "dft", "energy_above_hull_meV_per_atom": 0, "band_gap_eV": 0.0, "magnetic_order": "none"}, "run_times": {"this_property": ["HSE06 single point with band energies (10 atoms, 96 k-points, bands at 4 k-points): 13 s on 16 vCPUs (AMD EPYC).", "HSE06 single point (10 atoms, 96 k-points): 26 s on 16 vCPUs (Intel Xeon).", "Together these used 10 vCPU-minutes."]}}